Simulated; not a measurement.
{"material": "amorphous SiO₂/largely crystalline HfO₂ with an oxide layer of 50% Ag and 50% Ba", "family": "dipole layers between amorphous silica and largely crystalline hafnia", "design": {"dopant": "Ag", "codopant": "Ba", "share": 50}, "added_cations_1e14_per_cm2": {"Ag": 3.63, "Ba": 3.63}, "method": "Learned potentials made this structure. NEP89 quenched the two films, and PET-MAD relaxed them, and then, with every mass set to 25 u, melted the middle of the stack at 5000 K, held it at 3200 K for 4.5 ps, cooled it to 1400 K in 9 ps and then to 100 K, and relaxed it. r²SCAN at 500 eV (PAW, Γ point, dipole correction) then relaxed it for up to 12 steps, towards 0.12 eV/Å. Atoms tagged 0 stayed where the potentials put them, and those tagged 2 moved as one body. The undoped stacks' and crystalline oxides' values were calculated beforehand in the DFT code, with the same PAW files. A threshold shift is the vacuum step of a blank, which is the same stack with a layer of HfO₂, less this stack's.", "check_against_measurements": "This method missed its check: for six elements, differences between mean shifts were 0.32 V off, where 0.25 was allowed and predicting no change gives 0.44. That supports a large change's direction, and not its size. The other quantities are unchecked. No measured shift was compared for Ag. No measured shift was compared for Ba.", "limits": "There is no silicon channel, gate metal or fixed charge, and the layer was put at the interface by hand. The potentials have no explicit long-range electrostatics. PET-MAD's energies favour large dipoles more than r²SCAN's do, so it probably exaggerates differences between layers. The slab's free faces can set its gap. The melt's height is fixed by an assumed volume for each oxide, which the added thickness mostly repeats.", "note": "This is one small glass. Its step scatters from glass to glass by 0.6 to 1.2 V, depending on the layer, so only the mean of many is a prediction. A state's shares are as the DFT code divides it among the atoms, and another division would give other shares.", "zero_of_the_shifts": "The blank only adds HfO₂ to HfO₂, which should shift nothing, yet its vacuum step lies 0.26 ± 0.05 V from that of the stack with no layer, for an unknown cause. So the zero of these shifts is unsure by about that much, and those from the blank were mostly more negative than the measured ones.", "threshold_shift_of_all_cells_V": {"mean": -1.157, "standard_error": 0.089, "cells": 121, "mean_from_the_stack_with_no_layer": -0.899}, "r2SCAN": {"vacuum_step_hafnia_less_silica_eV": 1.081, "slab_gap_eV": 2.238, "highest_filled_state_shares": {"O": 0.94, "Si": 0.0, "Hf": 0.05, "Ag": 0.0, "Ba": 0.0}, "lowest_empty_state_shares": {"O": 0.36, "Si": 0.04, "Hf": 0.01, "Ag": 0.53, "Ba": 0.06}, "threshold_shift_V": -2.758, "largest_force_left_eV_per_angstrom": 0.162, "dopants": {"Ag": {"effective_coordination_number": 2.61, "oxygen_bond_angstrom": 2.237, "share_of_its_oxygens_on_Si": 0.92, "share_of_its_oxygens_on_Hf": 0.25}, "Ba": {"effective_coordination_number": 4.6, "oxygen_bond_angstrom": 2.652, "share_of_its_oxygens_on_Si": 0.5, "share_of_its_oxygens_on_Hf": 0.56}}, "Si_O_Si_bridges": 42, "oxygens_on_one_Si": 12, "O_O_bonds": 0}, "structure_from_the_learned_potentials": {"cell_angstrom": [10.5, 10.5, 29.0], "elements": "O O O O Si O O Si Si Si O O Si O O O O Si Si O O O O O Si Si O Si O O O O O Si Si Si O Si Si Si Si O O O O O O Si O O O O O O O O O O Si Si Si O O Si O O Si O O O Si O O O Hf O O Hf O O O Hf O O Hf O Hf Hf O O O O Hf Hf Hf O O O Hf Hf O O O O O O O Hf Hf Hf Hf O O Hf Hf O O O O Hf O O Hf Hf O Hf O Hf O O O Hf O O O O O O Hf O O O O O O O Ag Ag O O Ba Ba O Ag Ag Ba Ba O", "tags": "01001011111001110110111010011010100000000111001001101010000100000110111021211212122221222112111221122222221111111222111112112112121212122222121111111111111111", "positions_angstrom": [[6.782, 2.084, 7.368], [9.307, 8.387, 10.558], [2.41, 1.189, 8.165], [6.141, 0.869, 5.128], [1.762, 5.532, 12.174], [6.708, 7.78, 6.396], [6.996, 7.198, 10.142], [8.886, 1.243, 11.876], [0.045, 5.0, 9.661], [5.009, 9.091, 12.754], [2.203, 2.701, 11.467], [4.824, 8.987, 5.249], [7.979, 6.825, 6.815], [4.353, 4.2, 15.384], [6.257, 5.26, 11.749], [1.24, 5.579, 10.572], [10.348, 5.186, 8.05], [2.416, 0.34, 9.53], [8.555, 7.273, 9.744], [9.706, 1.882, 7.77], [1.071, 0.852, 10.234], [3.454, 9.371, 12.965], [9.138, 5.731, 10.118], [5.014, 4.557, 7.565], [5.106, 0.991, 11.021], [10.426, 5.354, 6.434], [1.465, 5.712, 5.983], [0.76, 2.262, 10.972], [2.193, 9.282, 9.169], [2.702, 5.34, 8.26], [0.016, 3.398, 10.027], [10.083, 3.88, 5.878], [10.384, 1.883, 12.245], [9.359, 0.531, 8.605], [7.016, 2.098, 5.755], [4.957, 0.007, 5.856], [5.346, 5.989, 5.306], [6.513, 0.741, 8.225], [1.21, 9.049, 7.888], [5.143, 7.518, 5.916], [9.977, 2.309, 6.224], [5.891, 8.835, 14.085], [2.12, 7.062, 12.505], [8.715, 0.098, 12.963], [9.336, 6.486, 5.939], [7.905, 10.429, 8.243], [4.807, 2.389, 11.827], [2.366, 6.455, 7.133], [0.948, 1.643, 5.889], [5.719, 10.356, 11.952], [6.078, 1.248, 9.712], [7.331, 5.355, 7.004], [0.729, 4.904, 13.209], [8.602, 1.874, 5.415], [4.031, 3.589, 9.792], [1.222, 7.476, 7.679], [6.362, 3.542, 5.355], [3.753, 7.246, 6.779], [2.174, 0.802, 6.569], [5.752, 6.554, 10.965], [5.979, 4.816, 6.285], [10.334, 9.829, 8.164], [5.356, 10.391, 7.454], [4.13, 4.898, 8.881], [1.809, 9.721, 6.541], [4.761, 6.098, 9.732], [3.618, 3.419, 11.371], [3.577, 0.885, 5.749], [9.051, 0.958, 10.19], [5.122, 7.749, 11.821], [4.178, 5.62, 16.138], [8.545, 7.534, 8.134], [7.614, 5.615, 22.045], [4.09, 2.705, 18.738], [2.363, 6.734, 22.342], [0.51, 5.703, 18.723], [9.495, 1.704, 20.268], [9.365, 1.482, 22.343], [7.827, 0.959, 18.394], [7.612, 8.141, 21.853], [8.858, 4.216, 19.498], [4.113, 4.15, 23.442], [4.104, 2.894, 21.859], [5.863, 8.106, 23.805], [2.362, 1.485, 22.343], [0.731, 8.506, 14.854], [5.865, 6.732, 22.337], [4.112, 9.399, 23.44], [2.366, 5.3, 23.872], [7.665, 7.378, 18.432], [2.834, 9.529, 19.391], [0.61, 8.14, 21.856], [0.492, 4.014, 19.806], [4.222, 4.466, 19.52], [4.176, 0.819, 19.464], [5.866, 5.298, 23.866], [0.611, 2.891, 21.861], [9.802, 9.468, 19.265], [7.623, 9.448, 18.768], [5.864, 1.483, 22.342], [9.364, 2.855, 23.814], [2.36, 8.107, 23.811], [5.863, 0.047, 23.868], [2.364, 0.049, 23.87], [4.112, 0.368, 22.05], [7.612, 2.89, 21.858], [6.359, 4.18, 19.363], [5.49, 8.5, 16.098], [7.623, 2.507, 19.66], [0.576, 7.578, 19.562], [4.253, 8.043, 19.706], [3.297, 4.82, 12.099], [3.585, 9.18, 15.562], [0.613, 9.396, 23.44], [7.614, 9.395, 23.439], [9.364, 0.045, 23.87], [4.278, 8.067, 17.714], [1.135, 8.023, 17.696], [5.622, 6.532, 20.194], [0.517, 0.769, 19.246], [9.356, 6.75, 20.332], [7.614, 0.366, 22.052], [2.48, 8.085, 14.231], [7.605, 5.872, 19.663], [9.362, 8.104, 23.808], [2.579, 9.399, 17.335], [2.459, 7.048, 20.221], [7.615, 4.149, 23.438], [5.909, 1.573, 20.29], [9.362, 5.298, 23.868], [3.976, 0.444, 17.529], [0.614, 4.147, 23.445], [3.841, 5.29, 17.717], [5.862, 2.858, 23.81], [7.893, 2.513, 11.995], [0.614, 0.364, 22.05], [0.615, 5.613, 22.052], [2.362, 2.858, 23.815], [9.365, 6.732, 22.338], [4.105, 8.143, 21.856], [1.086, 0.304, 17.316], [4.112, 5.617, 22.051], [0.672, 2.671, 18.398], [2.397, 4.335, 20.187], [3.725, 0.488, 10.394], [2.25, 1.292, 20.211], [7.895, 8.642, 12.393], [5.533, 4.708, 13.682], [2.89, 6.44, 15.424], [5.508, 6.544, 15.873], [2.798, 2.517, 16.639], [0.398, 6.095, 16.267], [5.698, 9.526, 19.573], [0.767, 8.417, 11.419], [9.258, 4.078, 12.874], [7.301, 3.72, 9.94], [9.436, 10.212, 15.507], [7.161, 9.356, 16.783]]}, "structure_after_r2SCAN": {"cell_angstrom": [10.5, 10.5, 29.0], "elements": "O O O O Si O O Si Si Si O O Si O O O O Si Si O O O O O Si Si O Si O O O O O Si Si Si O Si Si Si Si O O O O O O Si O O O O O O O O O O Si Si Si O O Si O O Si O O O Si O O O Hf O O Hf O O O Hf O O Hf O Hf Hf O O O O Hf Hf Hf O O O Hf Hf O O O O O O O Hf Hf Hf Hf O O Hf Hf O O O O Hf O O Hf Hf O Hf O Hf O O O Hf O O O O O O Hf O O O O O O O Ag Ag O O Ba Ba O Ag Ag Ba Ba O", "tags": "01001011111001110110111010011010100000000111001001101010000100000110111021211212122221222112111221122222221111111222111112112112121212122222121111111111111111", "positions_angstrom": [[6.782, 2.084, 7.368], [9.278, 8.399, 10.59], [2.41, 1.189, 8.165], [6.141, 0.869, 5.128], [1.802, 5.675, 12.111], [6.708, 7.78, 6.396], [6.982, 7.151, 10.031], [8.878, 1.285, 11.851], [0.069, 5.033, 9.666], [5.004, 9.19, 12.602], [2.214, 2.714, 11.535], [4.824, 8.987, 5.249], [7.979, 6.825, 6.815], [4.445, 4.614, 15.37], [6.26, 5.287, 11.687], [1.279, 5.642, 10.516], [10.348, 5.186, 8.05], [2.411, 0.339, 9.538], [8.554, 7.287, 9.753], [9.706, 1.882, 7.77], [1.084, 0.89, 10.238], [3.463, 9.552, 12.701], [9.161, 5.756, 10.12], [5.014, 4.557, 7.565], [5.113, 1.064, 10.976], [10.426, 5.354, 6.434], [1.465, 5.712, 5.983], [0.781, 2.287, 10.993], [2.202, 9.294, 9.152], [2.702, 5.34, 8.26], [0.054, 3.434, 10.046], [10.083, 3.88, 5.878], [10.379, 1.906, 12.25], [9.359, 0.531, 8.605], [7.016, 2.098, 5.755], [4.957, 0.007, 5.856], [5.346, 5.989, 5.306], [6.513, 0.741, 8.225], [1.21, 9.049, 7.888], [5.143, 7.518, 5.916], [9.977, 2.309, 6.224], [5.787, 8.975, 13.994], [2.183, 7.188, 12.4], [8.659, 0.126, 12.902], [9.336, 6.486, 5.939], [7.905, 10.429, 8.243], [4.816, 2.433, 11.825], [2.366, 6.455, 7.133], [0.948, 1.643, 5.889], [5.797, 10.398, 11.812], [6.081, 1.328, 9.672], [7.331, 5.355, 7.004], [0.734, 5.057, 13.132], [8.602, 1.874, 5.415], [4.0, 3.599, 9.794], [1.222, 7.476, 7.679], [6.362, 3.542, 5.355], [3.753, 7.246, 6.779], [2.174, 0.802, 6.569], [5.752, 6.582, 10.905], [5.979, 4.816, 6.285], [10.334, 9.829, 8.164], [5.356, 10.391, 7.454], [4.13, 4.898, 8.881], [1.809, 9.721, 6.541], [4.728, 6.121, 9.708], [3.614, 3.459, 11.386], [3.577, 0.885, 5.749], [9.052, 0.998, 10.169], [5.172, 7.808, 11.744], [4.172, 6.047, 16.068], [8.545, 7.534, 8.134], [7.378, 6.314, 21.811], [3.826, 3.262, 18.536], [2.126, 7.433, 22.108], [0.28, 6.33, 18.549], [9.313, 2.42, 20.009], [9.128, 2.181, 22.109], [7.572, 1.611, 18.209], [7.376, 8.84, 21.619], [8.617, 4.895, 19.253], [3.876, 4.849, 23.208], [3.868, 3.593, 21.625], [5.627, 8.806, 23.571], [2.126, 2.184, 22.109], [0.59, 8.69, 14.414], [5.628, 7.432, 22.103], [3.876, 10.098, 23.206], [2.129, 5.999, 23.638], [7.361, 8.068, 18.216], [2.566, 10.133, 19.144], [0.373, 8.839, 21.622], [0.23, 4.594, 19.597], [3.96, 4.967, 19.4], [3.95, 1.397, 19.261], [5.63, 5.997, 23.631], [0.375, 3.59, 21.627], [9.578, 10.141, 18.944], [7.352, 10.131, 18.606], [5.628, 2.182, 22.108], [9.127, 3.554, 23.579], [2.124, 8.806, 23.577], [5.627, 0.746, 23.634], [2.128, 0.748, 23.635], [3.876, 1.067, 21.816], [7.376, 3.59, 21.624], [6.11, 4.84, 19.163], [5.338, 8.945, 16.038], [7.378, 3.188, 19.44], [0.33, 8.22, 19.288], [3.994, 8.637, 19.523], [3.299, 4.875, 12.077], [3.416, 9.61, 15.342], [0.376, 10.095, 23.206], [7.377, 10.094, 23.204], [9.128, 0.744, 23.636], [4.018, 8.586, 17.534], [0.86, 8.625, 17.35], [5.407, 7.214, 19.993], [0.295, 1.431, 18.968], [9.102, 7.462, 20.08], [7.378, 1.065, 21.817], [2.468, 8.372, 14.019], [7.359, 6.543, 19.439], [9.126, 8.803, 23.574], [2.409, 9.976, 17.117], [2.202, 7.699, 19.983], [7.378, 4.848, 23.204], [5.664, 2.24, 20.064], [9.126, 5.997, 23.633], [3.79, 0.992, 17.304], [0.378, 4.846, 23.211], [3.59, 5.783, 17.573], [5.626, 3.557, 23.576], [7.927, 2.59, 11.952], [0.378, 1.063, 21.816], [0.379, 6.312, 21.818], [2.126, 3.557, 23.581], [9.129, 7.431, 22.104], [3.868, 8.842, 21.622], [0.914, 0.901, 17.031], [3.876, 6.316, 21.816], [0.46, 3.327, 18.104], [2.118, 4.963, 20.003], [3.746, 0.554, 10.338], [1.995, 1.914, 19.965], [7.766, 8.598, 12.662], [5.591, 4.921, 13.658], [2.934, 6.812, 15.228], [5.5, 6.982, 15.959], [2.655, 3.035, 16.372], [0.469, 6.396, 16.154], [5.412, 10.175, 19.359], [-0.088, 8.388, 12.376], [9.28, 4.204, 12.796], [7.338, 3.759, 9.899], [9.386, 10.413, 15.584], [6.918, 10.014, 16.613]]}, "run_times": ["melt and quench of 2 cells with the learned potential PET-MAD, 64 runs (158 atoms): 1,926 to 5,491 s each on 4 vCPUs (AMD EPYC, Intel Xeon).", "r²SCAN relaxation, 122 runs (158 atoms): 113 to 1,238 s each on 16 vCPUs (AMD EPYC, Intel Xeon).", "HSE06 single point, 3 runs (158 atoms): 436 to 869 s each on 16 vCPUs (AMD EPYC, Intel Xeon)."]}